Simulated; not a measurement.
{"formula": "Ti", "space_group": "P6_3/mmc", "property": "dilute substitutional solute", "of": {"solute": "Au"}, "method": {"name": "r²SCAN supercell, relaxed in a fixed cell and corrected for its strain", "program": "dft", "known_error": "In pure non-magnetic metals, plain r²SCAN missed 22 measured heats of solution by 0.13 eV on average and up to 0.5, 32 changes of volume by 0.6 Å³ and up to 3.8, with transition metals' the worst, and 18 bindings with a vacancy by 0.07 eV and up to 0.2, and all three heats at saturation were 0.3 to 0.7 eV too high."}, "notes": ["Those differ slightly, which adds to the error of any difference between the runs, and can by itself fail a check.", "One atom of Au took the place of one of Ti in a supercell of 48 atoms that repeats every 9.3 Å, and the atoms were relaxed in the fixed cell.", "No site between the atoms was calculated. Each relaxation kept its starting symmetry, so a lower form with less would have been missed. Zero-point motion and the entropy of vibrations are left out.", "The remaining notes are on the crystal's structure and ground state.", "A real form can lie above another if it is made at high pressure or temperature. DFT can also misrank two forms, as r²SCAN puts rutile above anatase, and hcp Co above bcc."], "caution": "Some of these results are doubtful; see the notes after them.", "values": {"replaces": "Ti", "heat_of_solution_from_its_element_eV": -0.87, "heat_of_solution_at_saturation_eV": 0.68, "change_of_volume_Å3_per_solute_atom": -1.9, "strongest_binding_with_a_neighbouring_vacancy_eV": 0.34}, "structure": {"cell": {"a": 2.936, "c": 4.638}, "sites": [["Ti", "2c", "1/3", "2/3", 0.25]], "relaxed_in": "r²SCAN", "starting_structure": "a measured one from the Crystallography Open Database"}, "ground_state": {"method": "r²SCAN", "program": "dft", "energy_above_hull_meV_per_atom": 22, "magnetic_order": "none"}, "notes_on_the_results": {"notes": ["Its heat of solution is −0.87 eV, counted from fcc Au (space group Fm-3m), so dissolving it gives off heat. At saturation the heat is 0.68 eV, with a chemical potential, counted from the element at 0 K, of −1.55 eV for Au, in equilibrium with solid Ti₃Au from the Materials Project. The higher that is, the less dissolves.", "Relaxing moves the nearest atoms: 12 Ti by under 0.01 Å on average. By the cell's stress and the host's bulk modulus, each atom of Au would shrink the crystal by 1.9 Å³, or 11% of a mean atom's volume. No moment was put on the solute.", "Its binding energy with a vacancy of Ti at 2.87 Å is 0.34 eV, so they attract. There the Au moves 0.02 Å towards the empty site. With other neighbours it is 0.12 eV for Ti at 2.94 Å. Each is counted from the solute and the vacancy in cells of their own, with every cell corrected for its strain.", "With the vacancy, the cell has a net moment of 1.2 μB, which the real crystal may lack, and the binding energy is that of this magnetic state.", "The remaining notes are on the crystal's structure and ground state.", "The crystal lies 22 meV per atom above another structure of this formula, one from the Materials Project in space group P6/mmm."]}, "run_times": {"this_property": ["Choice of a supercell: 3 s on 16 vCPUs (AMD EPYC).", "r²SCAN single point, 3 runs (2 atoms, 6,048 k-points): 6 to 9 s each on 4 vCPUs (AMD EPYC), summing to 24 s.", "r²SCAN single point, 5 runs: from 74 s (48 atoms, 3×3×3 k-mesh, spin-polarised) to 7.5 min (47 atoms, 252 k-points, spin-polarised) on 16 vCPUs, summing to 18 min.", "r²SCAN single point, 2 runs (47 atoms, 252 k-points, spin-polarised): 8.3 to 10 min each on 32 vCPUs (AMD EPYC).", "r²SCAN relaxation in a fixed cell, 11 runs (3×3×3 k-mesh): from 44 s (48 atoms, 4 steps) to 5.5 min (47 atoms, spin-polarised, 4 steps) on 16 vCPUs (AMD EPYC), summing to 19 min.", "r²SCAN single point, with its SCF unconverged (47 atoms, 3×3×3 k-mesh, spin-polarised): 15 min on 16 vCPUs (AMD EPYC).", "r²SCAN single point (47 atoms, 3×3×3 k-mesh, spin-polarised): 39 min on 32 vCPUs (Intel Xeon).", "Together these used 45 vCPU-hours.", "Its runs, timed or not, include those on the perfect crystal, but not any shared ones behind its elements' energies and its competing phases."]}}